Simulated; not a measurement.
{"formula": "RbCuHfTe2S", "space_group": "Cmcm", "property": "Bader charges", "method": {"name": "r²SCAN+rVV10, with Bader's analysis of the density", "program": "our DFT code", "known_error": "In our tests on over 100 crystals, our DFT code's and VASP's mean charges of an element differed by 0.01 e in the median, and by about 0.3 e at most, in perchlorates, where our DFT code's match a calculation with all the electrons."}, "notes": ["A Bader charge is not an oxidation state: in a salt it's usually smaller, and in an alloy it also counts how the atoms share the space.", "Our own script averages the atoms' charges, and gives any maximum of the density on a bond between two like atoms of a non-metal or metalloid to those atoms.", "The values leave out spin–orbit coupling.", "The remaining notes are on the crystal's structure and ground state.", "The ground state's two gaps alone don't show whether spin–orbit coupling has inverted the bands.", "r²SCAN+rVV10 puts Cu's and Ag's filled d levels too high, so such a compound's gap is typically 0.6 to 1.1 eV too narrow, and can close."], "structure": {"cell": {"a": 3.996, "b": 15.793, "c": 10.147}, "sites": [["Rb", "4c", 0, 0.2719, 0.25], ["Cu", "4c", 0, 0.5274, 0.25], ["Hf", "4a", 0, 0, 0], ["Te", "8f", 0, 0.3726, 0.55], ["S", "4c", 0, 0.9517, 0.25]], "relaxed_in": "r²SCAN+rVV10", "starting_structure": "a calculated one from the Open Quantum Materials Database"}, "values": {"mean_charges_e": {"Rb": 0.79, "Cu": 0.32, "Hf": 1.97, "Te": -0.95, "S": -1.17}, "mean_basin_volumes_Å3": {"Rb": 26.5, "Cu": 13.8, "Hf": 14.1, "Te": 39.9, "S": 25.9}}, "ground_state": {"method": "r²SCAN+rVV10", "program": "our DFT code", "energy_above_hull_meV_per_atom": 29, "magnetic_order": "none"}, "run_times": {"this_property": ["Our DFT code, r²SCAN+rVV10 single point with Bader charges (12 atoms, 120 k-points): 49 s on 4 vCPUs (Intel Xeon)."]}}